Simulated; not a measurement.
{"subject": "Diffusion of one V adatom on Al(110)", "series": ["Adatoms on Al(110), in which the adatom changes", "V adatoms on metals' fcc (110) faces, in which the substrate's metal changes"], "substrate": "The cell has Al₈₄ and one adatom, in 11.28 × 11.97 Å at 90°, and is 24.0 Å high. It was cut from the fcc crystal (a = 3.990 Å in r²SCAN+rVV10), with close-packed rows along x, and its lowest 36 atoms are held. The clean slab was relaxed in each semilocal method, also from one random shake, which found nothing lower by over 0.02 eV. No other reconstruction was tried, whatever the real face does.", "method": {"r²SCAN+rVV10": "Plane-wave PAW in the DFT code, with a cutoff of 450 eV (the middle of a smooth one), 3 × 3 k-points centred on Γ, Gaussian smearing of 0.15 eV extrapolated to zero, and a dipole correction. Spin is collinear, with a free moment. Each site and saddle is converged to 0.03 eV/Å on DFT's own forces, and each saddle's DFT curvature along its path is negative or nearly zero, unless a doubt says otherwise. Forces had an SCF tolerance of 1e-6 eV an atom, which is looser than the default. Each energy had the default, and the program's search for lower electronic states.", "PBEsol": "Converged in the same way at its own lattice constant (+0.6%), with a cutoff of 420 eV. r²SCAN+rVV10's points didn't give its barriers, so it had a search of its own, from those paths.", "RPBE": "Converged in the same way at its own lattice constant (+1.9%), with a cutoff of 420 eV. r²SCAN+rVV10's points didn't give its barriers, so it had a search of its own, from those paths.", "search": "The learned potential PET-OMat-S v1.0.0, corrected to this case's 21 r²SCAN+rVV10 points, proposed the structures. From 7 unlike places it found 2 sites and traced 4 paths between sites, and 6 exchanges with one surface atom, of which DFT followed the lowest if it came within about 0.6 eV of the hops. Every energy here is DFT's, but which sites a saddle joins, and the stability of each point in other directions, rest on that corrected potential.", "left_out": "The energies have no zero-point or thermal part, and no spin–orbit coupling. The cell is neutral, and the surface has no defects but those named."}, "known_errors": ["Against 87 measured barriers on flat faces, mostly of metals, r²SCAN+rVV10's median error is 26% (0.08 eV), more often too high than too low, which misses our mark of 20%. Between cases that share an adatom or a substrate and differ by over 0.1 eV, it has the right order in 169 of 186 pairs, with a mean error of 47% of the mean difference. The measurements have errors too, and those of different laboratories sometimes differ severalfold. On the 67 that all three have, the median errors are 25% in r²SCAN+rVV10, 26% in PBEsol and 19% in RPBE.", "Against 26 measured adsorption energies of metal atoms, nearly all on metals, r²SCAN+rVV10's median error is 26% (0.53 eV; always guessing the measured median gives 15%), and it binds too strongly in 21. That misses our mark of 10%.", "A harder search from other starts, begun on another potential, was made for 24 random cases of this sort. It changed none of 31 barriers by over 0.03 eV, and 2 more had a value in only one of the searches. Rearranged structures are only met by chance, and it met one over 0.1 eV below the usual search's lowest in 1 of those cases. In one its lowest site was 1.6 eV (20%) higher.", "In 15 random cases on flat metals, two more layers with a finer k-mesh and more vacuum changed barriers by a mean of 0.01 eV (2% of their mean size) and at most 0.03 eV, and adsorption energies by a mean of 0.04 eV (1% or less of their mean size) and at most 0.14 eV. In 1 case the larger cell gave no barrier. In one more the two cells' lowest sites were unlike structures, 2.8 eV apart.", "In 11 random cases on flat metals, a wider cell changed barriers by a mean of 0.01 eV (3% of their mean size) and at most 0.07 eV, and adsorption energies by a mean of 0.04 eV (1% of their mean size) and at most 0.11 eV. In one more the two cells' lowest sites were unlike structures, 1.1 eV apart."], "meanings": "An adsorption energy is from the clean slab and the free atom, and is negative where the atom binds. A barrier for hopping is the highest saddle on the lowest route that was found from the adatom's lowest site to a copy of it, less that site's energy. A structure counts as rearranged, and not as a site, if an atom of the slab has left its place, or if the adatom lies over 2 Å below where it would touch the slab from above (by covalent radii). In an exchange the adatom takes a surface atom's place, and that atom becomes the adatom. Its barrier also counts from the lowest site.", "doubts": ["Some of these results are doubtful; see the notes after them."], "energies_eV": {"barrier for hopping, in the easiest direction": {"r²SCAN+rVV10": 0.392}, "barrier for hopping, in any other direction": {"r²SCAN+rVV10": 1.618, "PBEsol": 1.679, "RPBE": 1.394}, "barrier for exchange with a surface atom": {"r²SCAN+rVV10": 0.173, "PBEsol": 0.144, "RPBE": 0.155}, "adsorption energy": {"r²SCAN+rVV10": -3.822, "PBEsol": -4.507, "RPBE": -3.726}, "energy after an exchange, from the adatom's lowest site": {"r²SCAN+rVV10": -1.006}, "adsorption energy in the rearranged structure": {"r²SCAN+rVV10": -4.827}}, "not_found": ["PBEsol has no barrier for hopping in the easiest direction, as it didn't converge on a saddle at the top of the path.", "RPBE has no barrier for hopping in the easiest direction, as it didn't converge on a saddle at the top of the path."], "agreement_between_methods": ["The adsorption energy spans 0.781 eV among these 3 methods, or 19% of their mean size.", "They agree on the sign of each energy that more than one of them gives."], "rates_per_second": {"about": "At 25, 100, 250 and 400 °C, for crossing one copy of that saddle from the site that its barrier counts from, by transition-state theory with no tunnelling or recrossing. Every method takes r²SCAN+rVV10's prefactors, which treat the adatom alone, on a held slab, as a quantum harmonic oscillator. The prefactors haven't been checked against measurements, and an error of 0.1 eV in a barrier changes a rate 49-fold at 25 °C and 5.6-fold at 400 °C.", "hopping, in the easiest direction": {"prefactor": "3.4e12, 3.4e12, 3.4e12, 3.4e12 (from vibrations of 3.6, 5.4 and 5.7 THz at the site, and 5.1 and 6.4 THz across the saddle)", "r²SCAN+rVV10": "8.1e5, 1.7e7, 5.7e8, 3.9e9"}, "hopping, in any other direction": {"prefactor": "3.9e12, 3.9e12, 3.9e12, 3.8e12 (from vibrations of 3.6, 5.4 and 5.7 THz at the site, and 5.0 and 5.8 THz across the saddle)", "r²SCAN+rVV10": "1.7e-15, 5.4e-10, 1.0e-3, 3.0e0", "PBEsol": "1.6e-16, 8.2e-11, 2.6e-4, 1.0e0", "RPBE": "1.1e-11, 5.8e-7, 1.4e-1, 1.4e2", "fastest_over_slowest": "6.6e4, 7.1e3, 5.6e2, 1.4e2"}, "exchange with a surface atom": {"prefactor": "3.4e12, 3.4e12, 3.4e12, 3.4e12 (assumed to be that for hopping in the easiest direction, so these rates may be tenfold off or more)", "note": "The barrier is under 3 kT from 400 °C in r²SCAN+rVV10, PBEsol and RPBE. The motion is then no longer by separate hops, and the rate is only a scale.", "r²SCAN+rVV10": "4.1e9, 1.6e10, 7.3e10, 1.7e11", "PBEsol": "1.3e10, 3.9e10, 1.4e11, 2.8e11", "RPBE": "8.2e9, 2.7e10, 1.1e11, 2.3e11", "fastest_over_slowest": "3.1, 2.5, 1.9, 1.6"}}, "routes_in_r²SCAN+rVV10": {"barrier for hopping, in the easiest direction": "The route runs along the close-packed rows. On the corrected potential the route has 3 moves, of 2.0, 0.5 and 0.4 Å, and advances by (2.8, 0.0) Å.", "barrier for hopping, in any other direction": "The route runs across the close-packed rows. On the corrected potential the route has 1 move, of 4.0 Å, and advances by (0.0, -4.0) Å.", "barrier for exchange with a surface atom": "On the corrected potential the Al atom that is pushed out ends 4.7 Å from where the adatom was, across the close-packed rows."}, "sites_and_saddles_in_r²SCAN+rVV10": {"lowest site": {"place": "0.4 Å from a hollow of the trough", "nearest_neighbours_A": "1 Al at 2.56, 1 Al at 2.60, 1 Al at 2.61, 2 Al at 2.77", "height_over_the_clean_slab's_outermost_atom_A": 1.07, "most_displaced_atom_of_the_slab": "Al, by 0.27 Å", "adatom's_Bader_charge_e": 0.12, "adatom's_Hirshfeld_moment_muB": 3.03, "cell's_moment_muB": 3.06, "change_in_the_work_function_eV": -0.1, "atoms_around_the_adatom_A": "V 0.00 0.00 0.00; Al 0.46 0.00 -2.52; Al -1.06 -2.18 -0.95; Al -1.06 2.18 -0.95; Al 1.80 -1.87 -0.98; Al 1.80 1.87 -0.98; Al -2.30 0.00 -2.11; Al 3.30 0.00 -2.44"}, "saddle of the hop in the easiest direction": {"energy_over_the_lowest_site_eV": 0.392, "place": "a long bridge, in the trough", "nearest_neighbours_A": "2 Al at 2.52, 2 Al at 2.67", "height_over_the_clean_slab's_outermost_atom_A": 0.94, "most_displaced_atom_of_the_slab": "Al, by 0.38 Å", "adatom's_Bader_charge_e": 0.01, "adatom's_Hirshfeld_moment_muB": 2.95, "cell's_moment_muB": 2.75, "change_in_the_work_function_eV": -0.1, "adatom's_rough_share_of_the_motion_along_the_path": 0.76, "atoms_around_the_adatom_A": "V 0.00 0.00 0.00; Al 0.00 2.37 -0.86; Al 0.00 -2.37 -0.87; Al -1.37 0.00 -2.28; Al 1.37 0.00 -2.29; Al -2.74 1.91 -0.88; Al 2.74 1.91 -0.88; Al 2.74 -1.92 -0.88; Al -2.74 -1.92 -0.88"}, "saddle of the hop in another direction": {"energy_over_the_lowest_site_eV": 1.618, "place": "a short bridge, on a row", "nearest_neighbours_A": "2 Al at 2.49", "height_over_the_clean_slab's_outermost_atom_A": 1.75, "most_displaced_atom_of_the_slab": "Al, by 0.56 Å", "adatom's_Hirshfeld_moment_muB": 3.41, "cell's_moment_muB": 3.29, "change_in_the_work_function_eV": -0.45, "adatom's_rough_share_of_the_motion_along_the_path": 0.93, "atoms_around_the_adatom_A": "V 0.00 0.00 0.00; Al 1.86 0.00 -1.65; Al -1.87 0.00 -1.65; Al 0.00 1.76 -2.53; Al 0.00 -1.76 -2.55; Al 1.43 -3.97 -1.74; Al -1.43 -3.97 -1.74; Al 1.43 3.98 -1.74; Al -1.43 3.98 -1.74"}, "saddle of the exchange": {"energy_over_the_lowest_site_eV": 0.173, "nearest_neighbours_A": "1 Al at 2.55, 1 Al at 2.63, 1 Al at 2.65, 1 Al at 2.76, 1 Al at 2.78", "height_over_the_clean_slab's_outermost_atom_A": 0.81, "most_displaced_atom_of_the_slab": "Al, by 1.12 Å, with its neighbours 1 V at 2.65, 1 Al at 2.68, 1 Al at 2.70 Å", "adatom's_Bader_charge_e": 0.19, "adatom's_Hirshfeld_moment_muB": 2.96, "cell's_moment_muB": 2.75, "change_in_the_work_function_eV": -0.02, "adatom's_rough_share_of_the_motion_along_the_path": 0.4, "atoms_around_the_adatom_A": "V 0.00 0.00 0.00; Al -0.93 0.37 -2.35; Al 0.59 2.45 -0.74; Al 0.55 -2.58 -0.25; Al -2.17 -1.52 -0.78; Al 1.86 0.36 -2.04; Al -2.20 2.12 -0.72; Al 3.21 -1.65 -0.77; Al 0.51 -1.65 -3.56"}, "end of the exchange": {"energy_over_the_lowest_site_eV": -1.006, "nearest_neighbours_A": "1 Al at 2.67, 1 Al at 2.68, 1 Al at 2.70, 2 Al at 2.74, 1 Al at 2.77, 1 Al at 2.80, 1 Al at 2.82", "height_over_the_clean_slab's_outermost_atom_A": -0.06, "most_displaced_atom_of_the_slab": "Al, by 2.85 Å, with its neighbours 1 Al at 2.65, 1 Al at 2.69, 1 Al at 2.71, 1 Al at 2.74, 1 V at 2.74 Å", "place": "in the place of the atom that it pushed out", "adatom's_Hirshfeld_moment_muB": 2.52, "cell's_moment_muB": 2.65, "change_in_the_work_function_eV": 0.14, "atoms_around_the_adatom_A": "V 0.00 0.00 0.00; Al 1.40 -1.84 -1.34; Al -1.48 -1.81 -1.31; Al -0.02 0.17 -2.70; Al 1.38 2.09 -1.10; Al 1.44 -1.87 1.40; Al -1.41 2.10 -1.13; Al 2.80 0.09 0.12; Al -2.82 0.11 0.07; Al -0.11 -3.68 0.16; Al 2.81 0.17 -2.72; Al -2.87 0.18 -2.74; Al -0.02 4.16 0.09"}, "other site 1": {"energy_over_the_lowest_site_eV": 0.014, "place": "a hollow of the trough", "nearest_neighbours_A": "1 Al at 2.59, 2 Al at 2.68, 2 Al at 2.69", "height_over_the_clean_slab's_outermost_atom_A": 1.2, "most_displaced_atom_of_the_slab": "Al, by 0.10 Å", "adatom's_Bader_charge_e": 0.14, "adatom's_Hirshfeld_moment_muB": 3.15, "cell's_moment_muB": 3.26, "change_in_the_work_function_eV": -0.13, "atoms_around_the_adatom_A": "V 0.00 0.00 0.00; Al -0.02 0.00 -2.59; Al 1.41 1.99 -1.11; Al 1.41 -1.99 -1.11; Al -1.45 -1.97 -1.11; Al -1.45 1.97 -1.11; Al 2.81 0.00 -2.48; Al -2.86 0.00 -2.50"}}, "in_the_other_searches": {"PBEsol": {"lowest site": {"place": "0.5 Å from a hollow of the trough", "nearest_neighbours_A": "1 Al at 2.50, 2 Al at 2.56, 2 Al at 2.70, 1 Al at 2.84", "size_of_the_adatom's_moment_muB": 2.2}}, "RPBE": {"lowest site": {"place": "0.5 Å from a hollow of the trough", "nearest_neighbours_A": "1 Al at 2.56, 2 Al at 2.62, 2 Al at 2.76, 1 Al at 2.95", "size_of_the_adatom's_moment_muB": 2.56}}}, "clean_surface": {"work_function_eV": {"r²SCAN+rVV10": 4.03, "PBEsol": 4.01, "RPBE": 3.91}}, "free_atom": {"moment_muB": {"r²SCAN+rVV10": 5.0, "PBEsol": 5.0, "RPBE": 5.0}, "has_fractional_occupations_in": ["PBEsol"], "note": "Each is that method's lowest state, while the real atom has 3 unpaired electrons (by ASE's table)."}, "notes_on_the_results": {"doubts": ["The search met a structure in which the atom has gone beneath the surface, or displaced or reacted with its atoms, and which is 1.01 eV lower in r²SCAN+rVV10, 0.95 eV lower in PBEsol and 0.88 eV lower in RPBE. So any barriers are those of a metastable adatom. In r²SCAN+rVV10 that structure is the exchange's end."]}, "run_times": ["r²SCAN+rVV10 relaxation of a bulk metal in the DFT code (1 atoms): 7 s on 8 vCPUs (AMD EPYC).", "r²SCAN+rVV10 relaxation of a clean slab (84 atoms): 137 s on 16 vCPUs (AMD EPYC).", "search for sites and paths on the learned potential PET-OMat-S v1.0.0 (85 atoms): 126 s on 8 vCPUs (Intel Xeon).", "r²SCAN+rVV10 single points that steer the search in the DFT code, 5 runs (85 atoms): 12 to 18 s each on one H100.", "search for sites and paths on the learned potential PET-OMat-S v1.0.0, corrected to the DFT points so far, 11 runs (85 atoms): 199 to 604 s each on 8 vCPUs (AMD EPYC, Intel Xeon).", "r²SCAN+rVV10 points that settle a minimum, and its search for lower states, in the DFT code, 3 runs (85 atoms): 23 to 39 s each on one H100.", "r²SCAN+rVV10 points that settle a saddle, and its search for lower states, in the DFT code, 3 runs (85 atoms): 34 to 47 s each on one H100.", "r²SCAN+rVV10 single point of a clean slab, with the search for lower states, in the DFT code (84 atoms): 140 s on 16 vCPUs (AMD EPYC).", "r²SCAN+rVV10 states of a free atom in the DFT code (1 atoms): 68 s on 8 vCPUs (AMD EPYC).", "r²SCAN+rVV10 single points for the adatom's vibrations in the DFT code, 3 runs (85 atoms): 26 to 32 s each on one H100.", "PBEsol relaxation of a bulk metal in the DFT code (1 atoms): 5 s on 8 vCPUs (AMD EPYC).", "PBEsol relaxation of a clean slab, 2 runs (84 atoms): 12 to 55 s each on 16 vCPUs (AMD EPYC).", "PBEsol single point of a clean slab, with the search for lower states, in the DFT code (84 atoms): 99 s on 16 vCPUs (AMD EPYC).", "PBEsol states of a free atom in the DFT code (1 atoms): 22 s on 8 vCPUs (AMD EPYC).", "PBEsol points that settle a minimum, and its search for lower states, in the DFT code, 3 runs (85 atoms): 24 to 39 s each on one H100.", "PBEsol points that settle a saddle, and its search for lower states, in the DFT code, 5 runs (85 atoms): 26 to 38 s each on one H100.", "PBEsol single points that steer the search in the DFT code, 3 runs (85 atoms): 11 to 22 s each on one H100.", "RPBE relaxation of a bulk metal in the DFT code (1 atoms): 6 s on 8 vCPUs (AMD EPYC).", "RPBE relaxation of a clean slab, 2 runs (84 atoms): 13 to 66 s each on 16 vCPUs (AMD EPYC).", "RPBE single point of a clean slab, with the search for lower states, in the DFT code (84 atoms): 122 s on 16 vCPUs (AMD EPYC).", "RPBE states of a free atom in the DFT code (1 atoms): 31 s on 8 vCPUs (AMD EPYC).", "RPBE points that settle a minimum, and its search for lower states, in the DFT code, 3 runs (85 atoms): 26 to 40 s each on one H100.", "RPBE points that settle a saddle, and its search for lower states, in the DFT code, 5 runs (85 atoms): 29 to 49 s each on one H100.", "RPBE single points that steer the search in the DFT code (85 atoms): 11 s on one H100."]}